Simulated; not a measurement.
{"series": "Exchange of nPr in Si(nPr)(OMe)3 with a co-reactant, in the gas", "what_changes": "the co-reactant", "about": "These values are gathered from the members' own records, and the series may have further members that aren't given here. A pair of members is compared in the methods that have both. The methods disagree on it if two put it in opposite orders, each by more than any stated margin, and it's otherwise too close to tell if one is within that margin. Signs are counted likewise. A percentage is null where the mean size is within the margin. Agreement between methods doesn't show that they're right.", "quantities": [{"quantity": "the reaction's enthalpy at 298 K, in kJ/mol", "methods_and_checks": ["Single points, in Gaussian bases, on PBE0-D3(BJ) structures, with shared vibrational and spin–orbit terms. CCSD(T) is in a triple-zeta basis, with MP2's correction to quadruple zeta. A member may never have been made. The check that follows covers only the members that are marked as within it. On 30 measured exchange enthalpies (nearly all the mean, per ligand, of replacing all of a centre's halides, methyls or hydrides with HF or water), ωB97M-V is off by a mean of 5 kJ/mol (11%), and passes the marks that were set beforehand."], "members": [{"member": "HF, which leaves F on the centre and gives H–nPr", "note": "It's within the check.", "ωB97M-V": -150.2, "PBE0-D3(BJ)": -142.7, "r²SCAN-D4": -156.7, "ωB97M(2)": -150.4, "CCSD(T)": -153.0}, {"member": "NH3, which leaves NH2 on the centre and gives H–nPr", "note": "It's within the check.", "ωB97M-V": -65.6, "PBE0-D3(BJ)": -62.4, "r²SCAN-D4": -67.3, "ωB97M(2)": -65.9, "CCSD(T)": -66.9}, {"member": "H2O, which leaves OH on the centre and gives H–nPr", "note": "It's within the check.", "ωB97M-V": -111.1, "PBE0-D3(BJ)": -105.3, "r²SCAN-D4": -115.4, "ωB97M(2)": -111.8, "CCSD(T)": -113.8}], "agreement": {"margin": 4.0, "all methods": {"on_each_member's_sign": {"agree": 3, "disagree": 0}, "on_each_pair's_order": {"agree": 3, "disagree": 0}}, "PBE0-D3(BJ) against ωB97M-V": {"on_each_member's_sign": {"agree": 3, "disagree": 0}, "on_each_pair's_order": {"agree": 3, "disagree": 0}, "mean_difference": 5.5, "mean_absolute_difference_as_percent_of_the_mean_size": 5.0, "mean_absolute_difference_in_changes_between_members_as_percent_of_their_mean_size": 5.1}, "r²SCAN-D4 against ωB97M-V": {"on_each_member's_sign": {"agree": 3, "disagree": 0}, "on_each_pair's_order": {"agree": 3, "disagree": 0}, "mean_difference": -4.17, "mean_absolute_difference_as_percent_of_the_mean_size": 3.8, "mean_absolute_difference_in_changes_between_members_as_percent_of_their_mean_size": 5.7}, "ωB97M(2) against ωB97M-V": {"on_each_member's_sign": {"agree": 3, "disagree": 0}, "on_each_pair's_order": {"agree": 3, "disagree": 0}, "mean_difference": -0.4, "mean_absolute_difference_as_percent_of_the_mean_size": 0.4, "mean_absolute_difference_in_changes_between_members_as_percent_of_their_mean_size": 0.6}, "CCSD(T) against ωB97M-V": {"on_each_member's_sign": {"agree": 3, "disagree": 0}, "on_each_pair's_order": {"agree": 3, "disagree": 0}, "mean_difference": -2.27, "mean_absolute_difference_as_percent_of_the_mean_size": 2.1, "mean_absolute_difference_in_changes_between_members_as_percent_of_their_mean_size": 1.8}}}, {"quantity": "the saddle point's enthalpy over the separate reactants at 298 K, in kJ/mol", "methods_and_checks": ["Single points, in Gaussian bases, on PBE0-D3(BJ) structures, with shared vibrational and spin–orbit terms. CCSD(T) is in a triple-zeta basis, with MP2's correction to quadruple zeta. A member may never have been made. The check that follows covers only the members that are marked as within it. A check on 9 measured activation energies (of β-hydride elimination from alkyls of B, Al and Ga, and of the decay of SiH4, Si2H6 and GeH4) missed its marks, as only 5 gave a saddle in PBE0. With ωB97M-V added for such saddles, 9 of the same cases give one, and ωB97M-V is off by a mean of 10 kJ/mol (6.3%), and most on Si2H6, whose saddle lies under its products. Its changes between like molecules are 83% off, and too few are clear for a verdict. Any complex of the two reactants isn't calculated here. Where a Lewis acid meets a base such as NH3 or H2O, the barrier from their complex can be higher by 100 kJ/mol or more."], "members": [{"member": "HF, which leaves F on the centre and gives H–nPr", "ωB97M-V": 128.6, "PBE0-D3(BJ)": 125.6, "r²SCAN-D4": 111.5, "ωB97M(2)": 136.7, "CCSD(T)": 141.2}, {"member": "NH3, which leaves NH2 on the centre and gives H–nPr", "ωB97M-V": 205.6, "PBE0-D3(BJ)": 194.0, "r²SCAN-D4": 188.0, "ωB97M(2)": 212.3, "CCSD(T)": 212.1}, {"member": "H2O, which leaves OH on the centre and gives H–nPr", "ωB97M-V": 162.7, "PBE0-D3(BJ)": 155.1, "r²SCAN-D4": 144.9, "ωB97M(2)": 169.4, "CCSD(T)": 170.3}], "agreement": {"margin": 4.0, "all methods": {"on_each_member's_sign": {"agree": 3, "disagree": 0}, "on_each_pair's_order": {"agree": 3, "disagree": 0}}, "PBE0-D3(BJ) against ωB97M-V": {"on_each_member's_sign": {"agree": 3, "disagree": 0}, "on_each_pair's_order": {"agree": 3, "disagree": 0}, "mean_difference": -7.4, "mean_absolute_difference_as_percent_of_the_mean_size": 4.5, "mean_absolute_difference_in_changes_between_members_as_percent_of_their_mean_size": 11.2}, "r²SCAN-D4 against ωB97M-V": {"on_each_member's_sign": {"agree": 3, "disagree": 0}, "on_each_pair's_order": {"agree": 3, "disagree": 0}, "mean_difference": -17.5, "mean_absolute_difference_as_percent_of_the_mean_size": 10.6, "mean_absolute_difference_in_changes_between_members_as_percent_of_their_mean_size": 0.9}, "ωB97M(2) against ωB97M-V": {"on_each_member's_sign": {"agree": 3, "disagree": 0}, "on_each_pair's_order": {"agree": 3, "disagree": 0}, "mean_difference": 7.17, "mean_absolute_difference_as_percent_of_the_mean_size": 4.3, "mean_absolute_difference_in_changes_between_members_as_percent_of_their_mean_size": 1.8}, "CCSD(T) against ωB97M-V": {"on_each_member's_sign": {"agree": 3, "disagree": 0}, "on_each_pair's_order": {"agree": 3, "disagree": 0}, "mean_difference": 8.9, "mean_absolute_difference_as_percent_of_the_mean_size": 5.4, "mean_absolute_difference_in_changes_between_members_as_percent_of_their_mean_size": 7.9}}}]}